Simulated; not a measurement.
{"formula": "LaAu2(SO4)4", "space_group": "C2/m", "property": "electric field gradients and quadrupole couplings", "method": {"name": "r²SCAN", "program": "dft", "known_error": "These runs use the DFT code's usual PAW data, as the ground state did."}, "notes": ["The gradients are for atoms at rest. Vzz is the tensor's principal value of largest size. A coupling is the size of eQVzz/h, for the isotope's tabulated quadrupole moment Q (Stone, IAEA, INDC(NDS)-0833, 2021). A site's number counts its element's sites in the structure's order.", "Spin–orbit coupling is left out, which can move the gradients at and beside Au. In our tests it moved some heavy elements' by next to nothing, and Bi's in Bi₂Se₃ by over half.", "The gradients are those of the magnetic state, whose order, uneven filling of the orbitals or slight distortion can give a site a gradient or an asymmetry that the structure's symmetry forbids. Where it makes a site's atoms differ, the largest is given. An NQR line leaves out the hyperfine field of that order, which would split it.", "The remaining notes are on the crystal's structure and ground state.", "r²SCAN can choose the wrong magnetic order, or give one to a crystal that really has none."], "caution": "Some of these results are doubtful; see the notes after them.", "structure": {"cell": {"a": 9.143, "b": 9.056, "c": 8.73, "beta": 108.98}, "sites": [["La", "2a", 0, 0, 0], ["Au", "2c", 0, 0, 0.5], ["Au", "2d", 0, 0.5, 0.5], ["S", "8j", 0.1683, 0.2519, 0.736], ["O", "8j", 0.0246, 0.3502, 0.675], ["O", "8j", 0.1397, 0.1632, 0.8626], ["O", "8j", 0.1795, 0.1589, 0.6001], ["O", "8j", 0.1934, 0.1572, 0.207]], "relaxed_in": "r²SCAN", "starting_structure": "a guess, made by putting other elements into another crystal's structure, and relaxing or resizing it with learned potentials"}, "values": {"sites": {"La": {"Vzz_1e21_V_per_m2": 1.53, "asymmetry": 0.77, "isotope": "139La", "quadrupole_coupling_size_MHz": 7.62, "highest_NQR_line_MHz": 1.53}, "Au1": {"Vzz_1e21_V_per_m2": 21.9, "asymmetry": 0.12, "Vzz_axis": "at 88° to its shortest bond (to O)", "isotope": "197Au", "quadrupole_coupling_size_MHz": 290, "highest_NQR_line_MHz": 145}, "Au2": {"Vzz_1e21_V_per_m2": 7.24, "asymmetry": 0.54, "Vzz_axis": "at 86° to its shortest bond (to O)", "isotope": "197Au", "quadrupole_coupling_size_MHz": 95.8, "highest_NQR_line_MHz": 50.1}, "S": {"Vzz_1e21_V_per_m2": 2.86, "asymmetry": 0.43, "isotope": "33S", "quadrupole_coupling_size_MHz": 4.8, "highest_NQR_line_MHz": 2.47}, "O1": {"Vzz_1e21_V_per_m2": 15.1, "asymmetry": 0.92, "isotope": "17O", "quadrupole_coupling_size_MHz": 9.34, "highest_NQR_line_MHz": 2.5}, "O2": {"Vzz_1e21_V_per_m2": 13.2, "asymmetry": 0.11, "isotope": "17O", "quadrupole_coupling_size_MHz": 8.15, "highest_NQR_line_MHz": 2.44}, "O3": {"Vzz_1e21_V_per_m2": 13.3, "asymmetry": 0.61, "isotope": "17O", "quadrupole_coupling_size_MHz": 8.23, "highest_NQR_line_MHz": 2.32}, "O4": {"Vzz_1e21_V_per_m2": 13.3, "asymmetry": 0.05, "isotope": "17O", "quadrupole_coupling_size_MHz": 8.22, "highest_NQR_line_MHz": 2.46}}}, "ground_state": {"method": "r²SCAN", "program": "dft", "energy_above_hull_meV_per_atom": 3, "magnetic_order": "ferromagnetic", "kind_of_order_is_decided_in_this_method": false}, "notes_on_the_results": {"notes": ["By Löwdin's projections in the DFT code, Au1's d orbitals hold 9.30 electrons, and dxy + dx²−y² − (dxz + dyz)/2 − dz² is −0.45, with z along the axis of Vzz; Au2's d orbitals hold 8.99 electrons, and dxy + dx²−y² − (dxz + dyz)/2 − dz² is −0.72, with z along the axis of Vzz. These counts move charge from anions to cations, so they compare only between sites with like neighbours, and to about 0.03 electron. A positive imbalance makes Vzz more positive, but uneven p orbitals, which aren't counted, often outweigh it.", "The gradient at Au1 and Au2 is less sure than the known error says. Those of linear gold(I) were 11 to 38% too small, and those of square-planar gold(III) up to 1.9 mm/s off, most of all where the measured one is near zero.", "Where the asymmetry is near 1, Vzz's sign and axis say little.", "The remaining notes are on the crystal's structure and ground state.", "The magnetic order is undecided, since the lowest states are too close to rank with confidence.", "The gap depends on the order: in r²SCAN and on the same k-points, another state, with opposed spins and no net moment, has a gap that is 0.05 eV wider.", "Without a U, the gap in r²SCAN of a compound with moments on an open d shell can be several times too narrow."]}, "run_times": {"this_property": ["r²SCAN single point with electric field gradients (23 atoms, 128 k-points, spin-polarised): 1.9 min on 4 vCPUs (Intel Xeon).", "r²SCAN single point (23 atoms, 128 k-points, spin-polarised): 44 s on 16 vCPUs (AMD EPYC).", "Together these used 19 vCPU-minutes."]}}